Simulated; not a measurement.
{"formula": "Lu3AlO6", "space_group": "Cmc2_1", "property": "electronic permittivity and Born charges", "method": {"name": "HSE06 perturbation theory, with the ions held, on the structure from r²SCAN", "program": "dft", "known_error": "In our tests of HSE06 on 19 crystals without moments, the electronic permittivity was typically 2% from the measured one, and at worst 35% too low."}, "notes": ["The indices and the reflectance, at normal incidence, hold well below the gap and above the vibrations, and the polarisability is by Clausius and Mossotti's relation. A single permittivity is a mean over directions, and the single index and the reflectance follow from the mean electronic permittivity. The principal indices are listed lowest first, and the birefringence is their spread.", "Tensors have x along a and y in the plane of a and b, and a Born tensor is that of the atom at its site's listed position, with a row for each direction of the field. An element's sites are numbered in the structure's order.", "The structure's stability wasn't tested in HSE06.", "The remaining notes are on the crystal's structure and ground state.", "The gap in r²SCAN is typically 20 to 30% too narrow, by our tests."], "values": {"electronic_permittivity": 3.58, "refractive_index": 1.89, "principal_refractive_indices": [1.882, 1.898, 1.9], "birefringence": 0.018, "reflectance_below_the_gap": 0.095, "electronic_polarisability_Å3_per_formula_unit": 13.6, "electronic_permittivity_tensor": [[3.6, 0, 0], [0, 3.54, 0], [0, 0, 3.61]], "born_charges_e": [{"site": "Lu1", "mean": 3.6, "tensor": [[3.62, 0, 0], [0, 3.5, -0.12], [0, -0.16, 3.67]]}, {"site": "Lu2", "mean": 3.65, "tensor": [[3.74, 0.26, 0.12], [0.22, 3.64, -0.02], [0.15, -0.02, 3.58]]}, {"site": "Al", "mean": 2.58, "tensor": [[2.39, 0, 0], [0, 2.52, -0.1], [0, -0.02, 2.84]]}, {"site": "O1", "mean": -2.2, "tensor": [[-2.01, 0, 0], [0, -2.15, 0.03], [0, -0.02, -2.45]]}, {"site": "O2", "mean": -2.17, "tensor": [[-2.19, 0, 0], [0, -2.29, 0.21], [0, 0.23, -2.01]]}, {"site": "O3", "mean": -2.18, "tensor": [[-2.13, 0.19, 0.14], [0.24, -2.36, -0.25], [0.2, -0.23, -2.04]]}, {"site": "O4", "mean": -2.38, "tensor": [[-2.51, -0.06, -0.23], [-0.03, -2.08, -0.14], [-0.14, -0.08, -2.55]]}]}, "structure": {"cell": {"a": 8.642, "b": 10.806, "c": 5.269}, "sites": [["Lu", "4a", 0, 0.1023, 0], ["Lu", "8b", 0.192, 0.3947, 0.0486], ["Al", "4a", 0, 0.3049, 0.5818], ["O", "4a", 0, 0.2852, 0.2499], ["O", "4a", 0, 0.4572, 0.7091], ["O", "8b", 0.1553, 0.2367, 0.7508], ["O", "8b", 0.1609, 0.0178, 0.2749]], "relaxed_in": "r²SCAN", "starting_structure": "a calculated one from the Materials Project"}, "ground_state": {"method": "r²SCAN", "program": "dft", "energy_above_hull_meV_per_atom": 30, "magnetic_order": "none"}, "run_times": {"this_property": ["HSE06 single point (20 atoms, 16 k-points): 20 s on 16 vCPUs (Intel Xeon).", "HSE06 DFPT permittivity and Born charges with their ground state (20 atoms, 16 k-points, further k-points of its own for the field's response): 1.8 min on 16 vCPUs (Intel Xeon).", "Together these used 34 vCPU-minutes."]}}